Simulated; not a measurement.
{"formula": "ScMg5Pt6", "space_group": "Cmmm", "property": "relaxed structure and formation energy", "method": {"name": "r²SCAN", "program": "our DFT code", "known_error": "On alloys and other crystals with few anions or none in our tests, it missed measured formation enthalpies by 0.05 eV per atom and volumes by 1.5% on average. Its competing phases and elements may have used any of our builds. Put on one zero, their energies agreed within 0.13 meV per atom in nine of ten, but about one magnetic run in fifty ended in another state."}, "notes": ["A learned potential took the relaxation's first steps, and DFT finished it. No distortion of lower symmetry was looked for, except any that an order of spins or orbitals brings, so the crystal may be unstable against one.", "The values with spin–orbit coupling rest on a further run, with no atom moved. All the others leave it out. In our tests on six compounds, our DFT code and VASP differed by 0.01 eV per atom on average in the coupling's effect on the formation energy.", "The hull is built from a list of measured and predicted phases of these elements, in the same method. Most of those were relaxed by a learned potential and then loosely by DFT, which in a few left the potential's cell as it was.", "In our tests the cohesive energies of 22 transition metals missed by 0.4 eV per atom on average, and a compound carries its elements' errors in proportion.", "The states at the Fermi level are averaged over about 0.1 eV.", "A label such as Mg1 counts that element's sites, in the structure's order.", "The formation energy is relative to hcp Sc (ferromagnetic in r²SCAN, unlike the real metal; the moments lower that metal by about 40 meV per Sc atom), hcp Mg and fcc Pt.", "Our list of phases has no other structure of this formula, so none was compared."], "structure": {"cell": {"a": 4.238, "b": 12.709, "c": 7.043}, "sites": [["Sc", "2a", 0, 0, 0], ["Mg", "2d", 0, 0, 0.5], ["Mg", "4i", 0, 0.3297, 0], ["Mg", "4j", 0, 0.3345, 0.5], ["Pt", "4l", 0, 0.5, 0.2491], ["Pt", "8n", 0, 0.1672, 0.2523]], "relaxed_in": "r²SCAN", "before_relaxation": {"source": "a calculated one from the Alexandria database", "space_group": "Cmmm", "cell": {"a": 4.279, "b": 12.839, "c": 7.073}, "sites": [["Sc", "2a", 0, 0, 0], ["Mg", "2d", 0, 0, 0.5], ["Mg", "4i", 0, 0.3301, 0], ["Mg", "4j", 0, 0.3348, 0.5], ["Pt", "4l", 0, 0.5, 0.2486], ["Pt", "8n", 0, 0.1672, 0.252]]}}, "values": {"formation_energy_eV_per_atom": -0.988, "energy_above_hull_meV_per_atom": 0, "cohesive_energy_eV_per_atom": 4.88, "band_gap_eV": 0.0, "states_at_fermi_level_per_eV_per_atom": 0.23, "unenhanced_sommerfeld_coefficient_mJ_per_K2_per_mol_of_atoms": 0.54, "density_g_per_cm3": 11.7, "volume_Å3_per_atom": 15.81, "magnetic_order": "none", "formation_energy_with_spin_orbit_eV_per_atom": -0.953, "band_gap_with_spin_orbit_eV": 0.0, "states_at_fermi_level_with_spin_orbit_per_eV_per_atom": 0.24, "dimensions_of_bonding": 3, "is_polar": false, "nearest_neighbours_Å": {"Mg–Pt": 2.72, "Sc–Pt": 2.75}, "neighbours": {"Sc": "8 Pt (4 at 2.75 and 4 at 2.77 Å) and 4 Mg at 3.03 Å [cuboctahedron]", "Mg1": "8 Pt (4 at 2.75 and 4 at 2.76 Å) and 4 Mg at 2.99 Å [cuboctahedron]", "Mg2": "8 Pt (2 at 2.72, 4 at 2.77 and 2 at 2.79 Å), 2 Mg at 2.93 Å and 2 Sc at 3.03 Å [cuboctahedron]", "Mg3": "8 Pt at 2.75 Å and 4 Mg (2 at 2.99 and 2 at 3.02 Å) [cuboctahedron]", "Pt1": "6 Mg (2 at 2.75, 2 at 2.76 and 2 at 2.79 Å), 2 Sc at 2.75 Å and 4 Pt at 3.00 Å [cuboctahedron]", "Pt2": "7 Mg (1 at 2.72, 4 at 2.75 and 2 at 2.77 Å), 1 Sc at 2.77 Å and 4 Pt (2 at 2.99 and 2 at 3.00 Å) [cuboctahedron]"}, "lowest_mixture_of_other_formulas": [{"formula": "MgPt", "space_group": "P4/mmm", "share_of_atoms": 0.667, "formation_energy_eV_per_atom": -0.912, "structure_is_by_analogy": true}, {"formula": "ScMgPt2", "space_group": "P4/mmm", "share_of_atoms": 0.333, "formation_energy_eV_per_atom": -1.14, "structure_is_from": "OQMD"}], "energy_above_that_mixture_meV_per_atom": 0}, "notes_on_the_results": {"notes": ["The relaxed crystal is itself among the listed phases, one from Alexandria.", "No lower state came from starting with parallel spins."]}, "run_times": {"relaxation_and_ground_state": ["The learned potential PET-MAD, first guess at the structure, which DFT may not use (12 atoms): 15 s on 4 vCPUs (AMD EPYC).", "Our DFT code, r²SCAN single point, 4 runs (12 atoms): from 14 s (162 k-points, light settings) to 22 s (162 k-points, spin-polarised, light settings) on 4 vCPUs (AMD EPYC), summing to 75 s.", "Our DFT code, r²SCAN single point (12 atoms, 480 k-points): 11 s on 16 vCPUs (AMD EPYC).", "Our DFT code, r²SCAN relaxation, 2 runs (12 atoms, 5 steps): 11 s (192 k-points) and 25 s (480 k-points) on 16 vCPUs (AMD EPYC).", "Our DFT code, r²SCAN single point with band energies (12 atoms, 216 k-points, bands at 208 k-points): 13 s on 16 vCPUs (AMD EPYC).", "Our DFT code, r²SCAN single point with density of states (12 atoms, 96 k-points, 768-point k-mesh for the density of states): 11 s on 16 vCPUs (AMD EPYC).", "Our DFT code, r²SCAN+SOC single point with density of states (12 atoms, 96 k-points, 768-point k-mesh for the density of states): 39 s on 16 vCPUs (AMD EPYC).", "Together these used 35 vCPU-minutes."]}}